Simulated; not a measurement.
{"formula": "Cs3Cu2Cl7", "space_group": "Ccce", "property": "magnetic ground state among collinear orders", "method": {"name": "r²SCAN+U+rVV10 (U = 3 eV on Cu)", "program": "dft", "known_error": "It can choose the wrong order, or give one to a crystal that really has none, and on three antiferromagnets of divalent Cu in our tests, r²SCAN with a U made the strongest coupling 1.3 to 1.9 times the measured one. Its competing phases and elements may have used any of our builds. Put on one zero, their energies agreed within 0.13 meV per atom in nine of ten, but about one magnetic run in fifty ended in another state."}, "notes": ["The moments are spins alone, and a site's is that within a sphere whose radius is about 0.4 of its atom's shortest bond.", "A label such as Cl2 counts that element's sites, in the structure's order.", "In our tests on five chlorides and bromides, the gap in r²SCAN with a U was up to 1.5 eV too narrow."], "caution": "Some of these results are doubtful; see the notes after them.", "values": {"magnetic_order": "antiferromagnetic", "kind_of_order_is_decided_in_this_method": true, "net_moment_μB_per_formula_unit": 0.0, "site_moments_μB": {"Cu": [0.54, -0.54], "Cl2": [0.09, -0.09], "Cl3": [0.07, -0.07]}, "list_of_orders": [{"order": "the ground state's order (spins opposed in all of the Cu–Cu pairs at 4.88 Å, none at 5.14 Å, none at 7.27 Å and all at 8.81 Å)", "energy_meV_per_magnetic_atom": -64}, {"order": "spins opposed in all of the Cu–Cu pairs at 4.88 Å, none at 5.14 Å, none at 7.27 Å and none at 8.81 Å", "energy_meV_per_magnetic_atom": -64}, {"order": "spins opposed in all of the Cu–Cu pairs at 4.88 Å, half at 5.14 Å, half at 7.27 Å and half at 8.81 Å", "energy_meV_per_magnetic_atom": -60}, {"order": "spins opposed in all of the Cu–Cu pairs at 4.88 Å, half at 5.14 Å, all at 7.27 Å and half at 8.81 Å", "energy_meV_per_magnetic_atom": -59}, {"order": "spins opposed in all of the Cu–Cu pairs at 4.88 Å, all at 5.14 Å, none at 7.27 Å and none at 8.81 Å", "energy_meV_per_magnetic_atom": -54}, {"order": "parallel spins", "energy_meV_per_magnetic_atom": 0}]}, "structure": {"origin_choice": 2, "cell": {"a": 7.287, "b": 25.693, "c": 7.287}, "sites": [["Cs", "4a", 0, 0.25, 0.25], ["Cs", "8f", 0, 0.0693, 0.25], ["Cu", "8f", 0, 0.6562, 0.25], ["Cl", "4b", 0, 0.25, 0.75], ["Cl", "8f", 0, 0.5652, 0.25], ["Cl", "16i", 0.2176, 0.1581, 0.5324]], "relaxed_in": "r²SCAN+U+rVV10 (U = 3 eV on Cu)", "starting_structure": "a guess, made by putting other elements into another crystal's structure, and relaxing or resizing it with learned potentials"}, "ground_state": {"method": "r²SCAN+U+rVV10", "program": "dft", "energy_above_hull_meV_per_atom": 3}, "notes_on_the_results": {"notes": ["By their coarse meshes of k-points, the list's energies can be several meV off.", "Spins are opposed in all of the Cu–Cu pairs at 4.82 Å and in none at 5.15 Å. The spins form alternating (010) layers, 4.8 to 8.0 Å apart. The pairs that Cl bridges at over 140° are Cu–Cl–Cu at 4.82 Å (180°), all opposed; and Cu–Cl–Cu at 5.15 Å (178°), all parallel.", "This is the lowest state found from 14 collinear starts. The list's distances and energies, per Cu, are from rougher runs with fewer k-points, on the structure relaxed from parallel spins. With the two compared states relaxed and with the full k-points, this state lies 67 meV per Cu below parallel spins. The list leaves out further states, from −54 up.", "The electrons with a U may settle in several states, and this is the lowest that a search found in this cell."]}}